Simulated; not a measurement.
{"formula": "Ca2Zn3", "space_group": "Cmcm", "property": "optical response and colour of a metal", "method": {"name": "r²SCAN", "program": "dft", "known_error": "In our tests on 21 metals, its reflectance near 633 nm missed the measured one by 4 percentage points in the median, but by 19 to 28 in copper, TiN and AuAl₂, and in an earlier test by 38 in VN."}, "notes": ["The spectrum is that of independent particles, without local fields or spin–orbit coupling. The free electrons' damping isn't calculated, but taken as 0.1 eV. The transitions between bands are smeared by 0.1 eV, and their lifetimes, which would smooth peaks and dips, are left out.", "A reflectance is a flat surface's at normal incidence, and the colour is that of its mirror reflection in daylight. They and ε are means over polarisations. The film is free-standing and has that mean ε, and the sunlight is AM1.5G. The sphere is far smaller than the wavelength, and a value for a range is a mean over photon energy.", "The lowest plasmon is taken as the first energy at which ε₁ rises through zero with an ε₂ under 2, or under 5 if that zero is sharp. The strongest peak of energy loss can lie far higher. Over 8 eV ε₁ often grazes zero, so the plasmon can be many eV wide, and another zero could have counted. Its energy hasn't been tested against measurement."], "values": {"unscreened_plasma_energy_of_free_electrons_eV": 4.91, "least_unscreened_plasma_energy_over_polarisations_eV": 3.96, "polarisation_of_plasmon_and_onset": "along c", "lowest_plasmon_eV": 10.83, "interband_onset_eV": null, "reflectance_percent": {"450 nm": 68, "550 nm": 73, "633 nm": 76, "650 nm": 77}, "permittivity_at_633_nm": {"ε1": -15, "ε2": 8.2}, "interband_ε2": {"0.5 eV": 70, "0.75 eV": 33, "1 eV": 27, "1.25 eV": 25, "1.5 eV": 18, "2 eV": 7.4, "3 eV": 3.5, "5 eV": 4.4}, "plasmonic_quality_−ε1/ε2_at_633_nm": 1.8, "colour_CIELAB": {"L*": 88, "a*": 1, "b*": 4, "C*": 4}, "sunlight_absorbed_by_an_opaque_piece_percent": 24, "daylight_through_a_10_nm_film_percent": 45, "width_of_hyperbolic_range_eV": 0.0, "absorption_of_a_small_sphere_in_water_um2_per_um3": {"400 to 700 nm": 34, "700 to 1350 nm": 4.0}, "mean_interband_ε2_from_800_to_2500_nm": 31}, "structure": {"cell": {"a": 3.94, "b": 27.002, "c": 4.405}, "sites": [["Ca", "4c", 0, 0.0698, 0.25], ["Ca", "4c", 0, 0.795, 0.25], ["Zn", "4c", 0, 0.3831, 0.25], ["Zn", "4c", 0, 0.4765, 0.25], ["Zn", "4c", 0, 0.6667, 0.25]], "relaxed_in": "r²SCAN", "starting_structure": "a calculated one from the Alexandria database"}, "ground_state": {"method": "r²SCAN", "program": "dft", "energy_above_hull_meV_per_atom": 21, "magnetic_order": "none"}, "notes_on_the_results": {"notes": ["The free electrons' plasma energy is 4.91 eV (5.1 along a, 4.0 along b and 5.5 along c). The plasmon is given for light polarised along c, where the crystal conducts best. That polarisation's ε₁ first rises through zero at 3.61 eV, but with an ε₂ of 2.4 that is too damped to count as a plasmon. With such a loss a zero counts only if its width is under a fifth of its energy, and this one's width is 1.02 eV. The lowest zero that is sharp, or has little loss, is the plasmon at 10.83 eV. By axis, the lowest plasmons are: none under 8 eV (a zero at 4.31 eV is too damped) along a, 3.82 eV along b and none under 8 eV (a zero at 3.61 eV is too damped) along c.", "Up to 8 eV, the mean ε₂ of the transitions between bands has a local peak of 5.0 at 4.5 eV. For light polarised along c, the ε₂ of the transitions between bands is already over 1 at 0.3 eV, the lowest energy that is looked at, so no onset is given. A clear window, in which it stays under 1 just above the plasmon, is looked for only where the plasmon lies under 5 eV.", "At 633 nm, by axis, ε is −6.1 + 5.6i along a, −19 + 12i along b and −18 + 7.0i along c. Depending on the polarisation, it reflects 63% along a, 80% along b and 86% along c, a contrast of 22 points by the unrounded values.", "Between 0.5 and 5 eV, a small sphere of it in water absorbs with its most prominent peak at 3.22 eV, where its cross-section for each volume is 142 μm² per μm³ and ε is −3.1 + 1.4i for the polarisation that absorbs most. The sphere's plasmon needs ε₁ near −3.5 and a small ε₂.", "From 3.61 eV to 4.51 eV, ε₁ is negative for one polarisation and positive for another, and that is the widest of several such stretches. But to count as hyperbolic it has to be larger in size than ε₂ in both, and no such range is 0.05 eV wide. Within that stretch it comes nearest at 3.91 eV, where ε is −0.99 + 2.9i along a, 0.75 + 2.1i along b and 0.48 + 4.3i along c.", "The remaining notes are on the crystal's structure and ground state.", "Another structure of this formula, one from Alexandria in space group Immm, lies 16 meV per atom below the crystal."]}, "run_times": {"this_property": ["r²SCAN single point with independent-particle optics (10 atoms, 384 k-points, 192-point k-mesh for the optics, 146 bands, k·p interpolation between the k-points): 4.9 min on 4 vCPUs (Intel Xeon)."]}}